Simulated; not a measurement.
{"film": "organosilicate glass (SiCOH) with one methyl group to three Si", "gas": "HCl", "method": "Plane-wave PAW DFT in VASP 6.6.1, at Γ, in fixed periodic cells with one neutral molecule or atom of the gas. The learned potential PET-MAD-S 1.6, with D3, proposed the sites and paths, and chose the optimiser's steps. Any structure here was then relaxed on r²SCAN+rVV10's own forces, with a cutoff of 400 eV and VASP's standard PAW datasets for most non-metals. Those settings also gave the vibrations, and leave multiple bonds such as N₂'s about 1% too long. Energies are single points at those structures, with more accurate datasets and a cutoff of 600 eV, in r²SCAN+rVV10, rev-vdW-DF2, PBE0-D3(BJ) and r²SCAN. The last lacks long-range dispersion, and any of them may prefer another site or path than the first's. Spin is assumed to be absent. Energies have no zero-point or thermal term, unless they say so.", "cells": "The film is modelled by 5 periodic cells, with no surface, which were chosen from 12 for a low energy and a wide gap. Each was built from chosen groups, with no dangling bond, by Wooten, Winer and Weaire's bond switching on our own rough springs, at a chosen 1.72 g/cm³, so its chemistry is assumed, and a deposited film has more defects. The learned potential PET-MAD-S 1.6 then relaxed each, with or without a brief anneal, and kept whichever of 60 or more local disturbances lowered it, and r²SCAN+rVV10 relaxed it to zero stress. This case tried 5 of them, with their atoms relaxed again in VASP.", "check_against_measurements": "This case has no verdict of its own. r²SCAN+rVV10's medians, with zero-point energy, were compared with measurements by marks that were set beforehand. Plain, melt-quenched amorphous SiO₂ passes, against silica glass. For He, Ne, H₂, O₂, Ar and N₂ the barriers to diffusion are off by 0.11 eV (14%) on average, and the permeabilities, at 200 to 1,000 °C, by a factor of 5. With Kr too, the permeabilities' activation energies are off by 0.16 eV (19%). Ar's barriers are too high, and O₂'s and N₂'s too low. SiO₂ of ordinary density that was built by bond switching is too open: its permeabilities are about 30 times too high, and their activation energies just miss their mark of 25%. A looser set of four barriers to diffusion, whose real films may differ from these cells, is off by 44%, and misses its mark of 35%. He's in amorphous ZrSiO₄ is within 1%, and water's is too low by under 10% in SiO₂ and by about a quarter in porous SiCOH, but H₂'s in hydrogenated carbon is six times too high. Against membranes that probably have pores or defects, with no mark, the activation energies of He and H₂ in SiC:H are six to eight times too high, and in the most methylated SiCOH, He's is about 20% too high and CO₂'s a third of the measured one. So a deposited film may pass a gas far more easily than these cells do.", "known_errors": "These are of the barrier to permeation in r²SCAN+rVV10, with percentages of the values' mean size. A case's cells scatter by 0.42 eV (37%) on average, as a standard deviation, so a median of five is itself rough. In cells of 22 films, nearly all of light elements, eight k-points or single points in a second code (our DFT code) each moved it by under 0.01 eV (under 1%) on average. Relaxing at the final settings moved it by 0.02 eV (1%), mostly through one cell that fell by a fifth. In the learned potential, eight copies of the cell with one molecule lowered it by 0.04 eV (3%) on average, and by up to 0.12 eV, in the 20 that converged. A harder search from another seed gave the same value, to 0.03 eV, in 24 of 28 cells, a lower one in two, a higher one in one, and no path in one. ", "film_alone": {"atoms_in_a_cell": {"Si": 30, "C": 10, "O": 55, "H": 30}, "density_g_per_cm3": 1.81, "median_gap_at_Γ_eV": {"r²SCAN+rVV10": 6.2, "rev-vdW-DF2": 5.37, "PBE0-D3(BJ)": 8.0, "r²SCAN": 6.34}}, "definitions": "A cell's path is the lowest that was found on which the gas can go on without end, in any one direction, through the periodic film. A window is a narrow place between two voids, and a top is a maximum of the energy along a path. The barrier to permeation is the highest top's energy minus the free gas's, and is negative where the whole path lies below that. The barrier to diffusion is that top's energy minus the cell's lowest site's, for a gas that has come to equilibrium among the sites. The gas has to stay whole, with no new covalent bond, though it may bind to a metal's ion, and H₂O, NH₃, HF and H₂ to any cation. Nothing here includes pinholes, cracks, grain boundaries, pores wider than a cell or transport after a reaction, any of which can carry far more in a real film. The potential searched the windows, dropping any hop in which the gas reacts, and it alone shows that a path joins up. DFT converged those of its tops that could be the highest, and their rivals, and then relaxed to both sides of the highest. A ring is a loop of the film's bonds at that top. The gas is followed in straight lines from the top to the minima on both sides, and may cross the smallest ring well before or after the top, which counts only if that ring is still whole. A larger ring is also named if one was found around the gas at the top. A top's lowest vibration is taken for the one along the path, and is left out. The gas's vibrations are harmonic, with the film held. One whose force constant is negative or under 0.05 eV/Å² is listed as soft, and is raised to that wherever it's used. The film's strain energy is that of its atoms as they stand, with the gas taken away, minus the relaxed film's. Two of the film's atoms count as bonded up to 0.33 Å beyond their covalent radii's sum, but not a metal to a metal, Si or Ge, nor two cations that only share an edge. A bond is listed as broken or made only if their distance also changes by more than 0.5 Å.", "cells_with_a_value": 5, "doubts": ["Some of these results are doubtful; see the notes after them."], "median_barrier_to_permeation_eV": {"r²SCAN+rVV10": 0.4, "rev-vdW-DF2": 0.4, "PBE0-D3(BJ)": 0.44, "r²SCAN": 0.64}, "methods_with_dispersion_agree_on_that": {"on_the_sign": true, "spread_eV": 0.04, "as_a_percent_of_r²SCAN+rVV10's": 10}, "median_barrier_to_diffusion_eV": {"r²SCAN+rVV10": 0.83, "rev-vdW-DF2": 0.82, "PBE0-D3(BJ)": 0.88, "r²SCAN": 0.86}, "r²SCAN+rVV10's_medians_with_the_gas's_zero-point_energy_eV": {"permeation": 0.46, "diffusion": 0.84}, "rough_permeability": {"about": "By transition-state theory at each cell's highest top alone: (kT/h) × (q_top/q_gas) × exp(−E/kT) × L²/(3V) ÷ RT. E is the barrier to permeation with no zero-point energy, L the path's repeat and V the cell's volume. q_top is the partition function of the gas's vibrations there, less the lowest, and q_gas the free ideal gas's in a unit volume, both from the bottoms of their wells. Every method takes r²SCAN+rVV10's vibrations. For a dilute gas, the flux through a film is this times the difference in pressure, divided by the thickness. It leaves out other paths and tops, tunnelling, the film's own motion and any change in the film on heating. It's therefore uncertain by a power of ten at best, and by many where the barrier is high, the film is cold or the cells differ. At 25 °C the median cell's lowest site would be half full at about 1e5 Pa, above which the gas isn't dilute and this may not hold.", "median_log10_of_mol_per_m_s_Pa": {"25 °C": {"r²SCAN+rVV10": -22.7, "rev-vdW-DF2": -22.8, "PBE0-D3(BJ)": -23.4, "r²SCAN": -26.9}, "200 °C": {"r²SCAN+rVV10": -20.0, "rev-vdW-DF2": -20.0, "PBE0-D3(BJ)": -20.4, "r²SCAN": -22.6}, "400 °C": {"r²SCAN+rVV10": -18.5, "rev-vdW-DF2": -18.5, "PBE0-D3(BJ)": -18.8, "r²SCAN": -20.3}}, "r²SCAN+rVV10's_in_each_cell": {"25 °C": [-20.1, -14.8, -23.5, -22.7, -24.2], "200 °C": [-18.2, -14.6, -20.4, -20.0, -20.6], "400 °C": [-17.2, -14.4, -18.8, -18.5, -18.8]}}, "by_cell": {"cell 1": {"search": "The potential tried 74 windows and relaxed 51 hops among 76 sites, in 33,867 force calls. The path repeats after 12.1 Å. DFT was run at 4 of its 6 tops, and at 6 of rival paths. It found a dip beside the highest, and so searched on beyond that.", "highest_top": {"energy_above_the_free_gas_eV": {"r²SCAN+rVV10": 0.25, "rev-vdW-DF2": 0.22, "PBE0-D3(BJ)": 0.3, "r²SCAN": 0.47}, "r²SCAN+rVV10": {"it_is": "the highest of a few structures that were relaxed across the path, as no saddle converged near the proposed one", "zero-point_energy_above_the_free_gas's_eV": 0.06, "gas's_wavenumbers_per_cm": [70, 170, 440, 600, 2580], "gas's_bonds_Å": [1.303], "nearest_contacts_Å": "H···O 1.76, Cl···H 2.59, H···Si 2.68, H···H 2.77, H···H 2.77, H···Si 2.78", "gas's_Bader_charge": -0.02, "from_its_centre_to_the_untouched_film's_nearest_atom_Å": 1.07, "film's_largest_move_Å": "H 1.83", "film's_strain_energy_eV": 0.59, "film's_bonds_changed": "none", "gas's_atoms_from_its_centre_Å": "Cl -0.03 0.00 0.02; H 0.97 0.12 -0.81", "film's_atoms_within_4_Å_of_that_centre": "H -0.42 -2.32 1.11; H -0.06 2.69 -0.99; H 1.30 2.70 0.16; O 2.25 0.53 -1.94; H -2.11 -2.16 0.64; C -1.44 -2.38 1.48; O -1.80 0.29 2.61; C 0.99 2.95 -0.86; H 1.80 -2.67 1.20; H -1.20 3.06 1.21; Si -1.76 -1.30 2.91; Si 2.07 2.17 -2.13; O 0.91 -1.24 -3.38; O -2.45 0.29 -2.84; H 1.11 -3.52 -1.30; H -0.22 2.88 2.67; Si 2.39 -0.66 -3.07; O -2.92 -2.13 -1.69"}}, "barrier_to_diffusion_eV": {"r²SCAN+rVV10": 0.69, "rev-vdW-DF2": 0.64, "PBE0-D3(BJ)": 0.74, "r²SCAN": 0.72}, "the_step_across_that_top_in_r²SCAN+rVV10": {"gas's_move_Å": 2.9, "film's_largest_move_Å": 1.9, "smallest_ring_found_that_the_gas_passes_through": "our search found none, but can miss a large one", "top_above_the_minima_on_its_two_sides,_at_the_relaxations'_settings_eV": [0.54, 0.01]}}, "cell 2": {"search": "The potential tried 72 windows and relaxed 36 hops among 57 sites, in 24,483 force calls. The path repeats after 12.1 Å. DFT was run at 5 of its 8 tops, and at 5 of rival paths.", "highest_top": {"energy_above_the_free_gas_eV": {"r²SCAN+rVV10": -0.01, "rev-vdW-DF2": 0.04, "PBE0-D3(BJ)": -0.01, "r²SCAN": 0.17}, "r²SCAN+rVV10": {"it_is": "the highest of a few structures that were relaxed across the path, as no saddle converged near the proposed one", "zero-point_energy_above_the_free_gas's_eV": 0.03, "gas's_wavenumbers_per_cm": [40, 130, 250, 280, 2820], "gas's_bonds_Å": [1.285], "nearest_contacts_Å": "H···H 1.78, H···H 1.97, H···C 2.14, H···H 2.45, Cl···H 2.60, H···H 2.87", "gas's_Bader_charge": -0.02, "from_its_centre_to_the_untouched_film's_nearest_atom_Å": 1.48, "film's_largest_move_Å": "H 1.30", "film's_strain_energy_eV": 0.19, "film's_bonds_changed": "none", "gas's_atoms_from_its_centre_Å": "Cl -0.01 -0.02 0.03; H 0.31 0.72 -0.97", "film's_atoms_within_4_Å_of_that_centre": "H -1.66 -1.74 1.06; H 1.72 1.32 -1.88; H -0.41 -1.91 2.31; H -1.45 0.26 2.74; H 0.27 2.37 -2.04; C -1.11 -2.45 1.67; H -1.58 2.81 -0.43; H 0.27 -1.57 -2.86; H 2.82 1.31 1.12; H -2.25 1.58 1.86; C 1.10 1.90 -2.57; H 0.71 1.23 -3.34; O 1.34 -3.45 0.42; C -2.15 1.10 2.84; H 1.44 -0.47 3.44; Si -0.24 -3.75 0.69"}}, "barrier_to_diffusion_eV": {"r²SCAN+rVV10": 0.44, "rev-vdW-DF2": 0.46, "PBE0-D3(BJ)": 0.42, "r²SCAN": 0.42}, "the_step_across_that_top_in_r²SCAN+rVV10": {"gas's_move_Å": 5.8, "film's_largest_move_Å": 0.2, "smallest_ring_found_that_the_gas_passes_through": "our search found none, but can miss a large one", "top_above_the_minima_on_its_two_sides,_at_the_relaxations'_settings_eV": [0.46, 0.4]}}, "cell 3": {"search": "The potential tried 75 windows and relaxed 60 hops among 84 sites, in 44,774 force calls. The path repeats after 11.7 Å. DFT was run at 5 of its 9 tops, and at 6 of rival paths.", "highest_top": {"energy_above_the_free_gas_eV": {"r²SCAN+rVV10": 0.44, "rev-vdW-DF2": 0.46, "PBE0-D3(BJ)": 0.46, "r²SCAN": 0.68}, "r²SCAN+rVV10": {"zero-point_energy_above_the_free_gas's_eV": 0.06, "gas's_wavenumbers_per_cm": [130, 160, 380, 570, 2690], "gas's_bonds_Å": [1.297], "nearest_contacts_Å": "H···O 1.89, H···H 2.41, H···H 2.42, Cl···H 2.60, Cl···H 2.63, H···Si 2.72", "gas's_Bader_charge": -0.01, "from_its_centre_to_the_untouched_film's_nearest_atom_Å": 1.02, "film's_largest_move_Å": "H 2.75", "film's_strain_energy_eV": 0.63, "film's_bonds_changed": "none", "gas's_atoms_from_its_centre_Å": "Cl -0.01 0.02 -0.03; H 0.41 -0.54 1.06", "film's_atoms_within_4_Å_of_that_centre": "H -1.19 -2.20 0.33; H 0.26 2.57 -0.41; H -0.61 1.87 -1.79; H 1.06 2.32 1.48; O 1.47 -0.49 2.62; C -0.06 2.75 -1.44; C -1.79 -2.22 1.25; H -1.60 -0.62 -2.63; H -1.11 -2.11 2.10; O 3.15 0.02 0.71; O 2.32 -2.23 -0.62; Si 2.64 0.57 2.13; H -2.12 -2.14 -1.90; Si -3.16 -0.98 1.30; H 0.85 2.84 -2.05; C 2.00 2.28 2.04; O -3.66 -0.41 -0.12; O -2.94 0.35 2.23; C -2.45 -1.30 -2.52; Si 3.55 -1.21 -0.28; H 3.22 0.21 -2.15"}}, "barrier_to_diffusion_eV": {"r²SCAN+rVV10": 0.9, "rev-vdW-DF2": 0.89, "PBE0-D3(BJ)": 0.9, "r²SCAN": 0.91}, "the_step_across_that_top_in_r²SCAN+rVV10": {"gas's_move_Å": 4.8, "film's_largest_move_Å": 2.5, "smallest_ring_found_that_the_gas_passes_through": "our search found none, but can miss a large one", "top_above_the_minima_on_its_two_sides,_at_the_relaxations'_settings_eV": [0.17, 0.76]}}, "cell 4": {"search": "The potential tried 74 windows and relaxed 75 hops among 93 sites, in 43,320 force calls. The path repeats after 11.9 Å. DFT was run at 1 of its 4 tops, and at 5 of rival paths.", "highest_top": {"energy_above_the_free_gas_eV": {"r²SCAN+rVV10": 0.4, "rev-vdW-DF2": 0.4, "PBE0-D3(BJ)": 0.44, "r²SCAN": 0.64}, "r²SCAN+rVV10": {"it_is": "the highest of a few structures that were relaxed across the path, as no saddle converged near the proposed one", "zero-point_energy_above_the_free_gas's_eV": 0.06, "gas's_wavenumbers_per_cm": [90, 180, 440, 580, 2560], "gas's_bonds_Å": [1.304], "nearest_contacts_Å": "H···O 1.73, Cl···H 2.53, H···Si 2.66, Cl···H 2.68, H···Si 2.90, H···C 2.91", "gas's_Bader_charge": -0.02, "from_its_centre_to_the_untouched_film's_nearest_atom_Å": 1.13, "film's_largest_move_Å": "H 1.78", "film's_strain_energy_eV": 0.61, "film's_bonds_changed": "none", "gas's_atoms_from_its_centre_Å": "Cl 0.03 0.01 -0.01; H -1.21 -0.20 0.32", "film's_atoms_within_4_Å_of_that_centre": "H 1.82 -0.20 1.77; H -1.13 0.12 -2.42; H 1.98 0.80 -2.04; H 0.87 1.02 2.63; O -2.94 -0.37 0.28; C 1.88 0.71 2.37; H -1.35 -1.63 -2.32; C -1.86 -0.68 -2.48; H 2.82 -0.66 -1.50; H 0.48 -2.58 2.07; H 1.67 -0.74 -2.85; C 2.45 -0.13 -2.38; O 2.07 2.81 0.32; H -0.74 3.05 1.65; Si -3.28 -0.39 -1.35; Si 2.83 2.03 1.52; H -0.43 -0.59 3.78; H -1.22 -2.89 2.45"}}, "barrier_to_diffusion_eV": {"r²SCAN+rVV10": 0.83, "rev-vdW-DF2": 0.82, "PBE0-D3(BJ)": 0.88, "r²SCAN": 0.86}, "the_step_across_that_top_in_r²SCAN+rVV10": {"gas's_move_Å": 6.9, "film's_largest_move_Å": 1.6, "smallest_ring_found_that_the_gas_passes_through": "Si₁₄O₁₄", "top_above_the_minima_on_its_two_sides,_at_the_relaxations'_settings_eV": [0.46, 0.8]}}, "cell 5": {"search": "The potential tried 71 windows and relaxed 91 hops among 115 sites, in 61,261 force calls. The path repeats after 12.0 Å. DFT was run at 4 of its 9 tops, and at 12 of rival paths.", "highest_top": {"energy_above_the_free_gas_eV": {"r²SCAN+rVV10": 0.51, "rev-vdW-DF2": 0.71, "PBE0-D3(BJ)": 0.57, "r²SCAN": 0.79}, "r²SCAN+rVV10": {"it_is": "the highest of a few structures that were relaxed across the path, as no saddle converged near the proposed one", "zero-point_energy_above_the_free_gas's_eV": 0.04, "gas's_wavenumbers_per_cm": [90, 160, 180, 330, 2890], "gas's_bonds_Å": [1.284], "nearest_contacts_Å": "H···H 2.37, H···H 2.46, H···O 2.56, Cl···H 2.74, Cl···H 2.82, H···O 2.83", "gas's_Bader_charge": 0.01, "from_its_centre_to_the_untouched_film's_nearest_atom_Å": 1.31, "film's_largest_move_Å": "H 1.47", "film's_strain_energy_eV": 0.67, "film's_bonds_changed": "none", "gas's_atoms_from_its_centre_Å": "Cl -0.01 0.00 -0.03; H 0.38 -0.11 1.18", "film's_atoms_within_4_Å_of_that_centre": "H 2.43 -1.20 -0.28; H -0.32 2.07 1.77; H 1.49 -2.27 0.75; H -1.18 2.55 0.31; H -1.79 -2.49 0.23; O -0.08 0.40 -3.08; C -1.24 2.50 1.40; C 2.18 -2.24 -0.08; O 0.47 -2.06 -2.42; O -3.04 0.21 1.24; H 2.78 0.36 -1.84; O -1.99 -1.27 -2.45; Si -0.58 -1.15 -3.22; O 2.71 2.27 0.57; O 2.09 0.94 2.77; Si 1.47 -3.00 -1.59; Si -2.73 1.61 1.96; C -2.71 -2.58 0.83; O 1.83 -1.69 3.02; Si -3.76 -1.10 0.60"}}, "barrier_to_diffusion_eV": {"r²SCAN+rVV10": 0.97, "rev-vdW-DF2": 1.15, "PBE0-D3(BJ)": 1.03, "r²SCAN": 1.02}}}, "notes_on_the_results": {"doubts": ["In cell 1, r²SCAN+rVV10 confirmed no saddle at 1 of the path's tops, and slid well aside and below the proposal there, so the value may be too low.", "The relaxations from the two sides of cell 5's highest top ended in about the same place, so DFT hasn't shown what it joins.", "The search in cell 5 stopped at its limit, so a lower path is more likely to have been missed there."]}, "run_times": ["r²SCAN+rVV10 relaxation and vibrations of the free gas, in VASP (2 atoms): 303 s on 16 vCPUs (Intel Xeon).", "single points in r²SCAN+rVV10, then rev-vdW-DF2, then r²SCAN, then PBE0-D3(BJ), in VASP, 16 runs (2 to 127 atoms): 176 to 1,964 s each on 16 vCPUs (AMD EPYC, Intel Xeon).", "r²SCAN+rVV10 relaxation of the film alone, in VASP, 10 runs (125 atoms): 247 to 957 s each on 16 vCPUs (AMD EPYC, Intel Xeon).", "the search for sites and paths with the learned potential PET-MAD-S 1.6, 5 runs (127 atoms): 4,899 to 10,418 s each on 16 vCPUs (AMD EPYC).", "r²SCAN+rVV10 relaxation of the gas at a site, in VASP, 20 runs (127 atoms): 156 to 483 s each on 16 vCPUs (AMD EPYC, Intel Xeon).", "r²SCAN+rVV10 search for the saddle at a top, in VASP, 54 runs (127 atoms): 376 to 4,336 s each on 16 vCPUs (AMD EPYC, Intel Xeon).", "r²SCAN+rVV10 relaxations from both sides of the highest top, in VASP, 5 runs (127 atoms): 1,249 to 2,919 s each on 16 vCPUs (AMD EPYC, Intel Xeon).", "single points in r²SCAN+rVV10, in VASP, 10 runs (125 atoms): 227 to 416 s each on 16 vCPUs (AMD EPYC, Intel Xeon).", "r²SCAN+rVV10 vibrations of the gas in the held film, in VASP, 10 runs (127 atoms): 557 to 1,340 s each on 16 vCPUs (AMD EPYC, Intel Xeon)."]}